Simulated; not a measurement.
{"formula": "MgSnO3", "space_group": "R3c", "property": "point defect", "of": {"defect": "Sn vacancy"}, "method": {"name": "r²SCAN supercell at one k-point, searched from several starting structures in PBEsol, corrected for its size, and set against HSE06's band edges", "program": "VASP 6.6.1, with our DFT code for the band edges and the permittivity, and pydefect 0.10.1 for the correction", "known_error": "This sort of defect wasn't checked systematically, but donors' levels deeper than 0.1 eV were 0.4 eV from measured ones on average, and anion vacancies' 0.6 eV; formation energies were 0.5 eV off for Schottky and Frenkel pairs, nearly all in halides, and a like calculation of neutral oxygen vacancies was 0.8 eV off."}, "notes": ["Charges from +4 to −4 were calculated, in a supercell of 80 atoms whose images lie 10.5 Å apart. There, at one mean-value k-point, away from Γ, VASP relaxed 73 defect structures with PBEsol, and then, with r²SCAN, the best at each charge that the defect held. A relaxation stops, often at its first step in the second functional, once it is predicted to gain under 4 meV more in the first or 8 meV in the second, and that gain is counted. One that runs out of steps may have up to 50 meV left. The size correction (after Kumagai and Oba) uses a static permittivity of 9.7 to 12.4 by axis.", "Only the nearest neighbours are listed, so longer bonds may be left out.", "The remaining notes are on the crystal's structure and ground state.", "The gap in r²SCAN is typically 20 to 30% too narrow, by our tests."], "caution": "Some of these results are doubtful; see the notes after them.", "structure": {"cell": {"a": 5.238, "c": 14.04}, "sites": [["Mg", "6a", 0, 0, 0], ["Sn", "6a", 0, 0, 0.2091], ["O", "18b", 0.0355, 0.3635, 0.2741]], "relaxed_in": "r²SCAN", "starting_structure": "a calculated one from the Alexandria database"}, "values": {"stable_charges": null, "transition_levels": null, "formation_energy_with_fermi_level_at_valence_band_top_eV": null, "formation_energy_with_fermi_level_in_mid_gap_eV": null}, "ground_state": {"method": "r²SCAN", "program": "our DFT code", "energy_above_hull_meV_per_atom": 6, "magnetic_order": "none"}, "notes_on_the_results": {"notes": ["The band edges are HSE06's, by our DFT code, 4.1 eV apart. Aligned by the mean electrostatic potential, HSE06's valence-band top lies 0.81 eV below r²SCAN's, and its conduction-band bottom 0.13 eV above r²SCAN's, whose gap is 3.20 eV with the supercell's settings. These values leave out spin–orbit coupling, which hardly changes the ground state's gap. Unless it is said below, a deep level stays put while those edges move, so its depth changes by that edge's shift.", "The defect's levels aren't settled, since at a charge of 0 a run didn't finish or didn't settle.", "The study goes on without counting those runs of the defect, so none of the numbers below is settled. As the Fermi level rises through the gap, the defect's charge goes from +4 to +2, then +1, then 0, then −3, then −4. (+4/+2) isn't settled: at a charge of +3, no state was found that holds its electron, but with a calculated band mass of 0.33 free-electron masses that would be bound too tightly for a hydrogen-like model. Whatever that state's energy, the charges +4 and +2 cross 0.45 eV above the valence-band top and 3.69 eV below the conduction-band bottom. The charge of +2 may not be stable at all, since the state at a charge of +3 may lie lower. (+2/+1) lies 1.19 eV above the valence-band top and 2.96 eV below the conduction-band bottom. (+1/0) lies 2.00 eV above the valence-band top and 2.14 eV below the conduction-band bottom. (0/−3) isn't settled: at a charge of −1, a further hole may well be held like the one before it, but this method can't show by how much. The charge of 0 may not be stable at all, since the state at a charge of −2 may lie lower. (−3/−4) lies 3.87 eV above the valence-band top and 0.27 eV below the conduction-band bottom: its hole traps itself on a single O (one with 2 Mg and 1 Sn neighbours). That comes from the closed shell's own orbital, counted from the band edge, which avoids the self-interaction that spreads such a carrier. This level moves with that edge, so HSE06's shift is no part of its depth.", "At a charge of −4, its 6 nearest O (at first 2.03 to 2.13 Å away) move about 0.2 Å outwards. At a charge of 0, one O atom nearby moves 2.0 Å, into the empty site, and then has 2 O at 1.49 Å. At a charge of +1, with one unpaired electron and 82% of the atoms' spin on three O, one O atom nearby moves 2.0 Å, into the empty site, and then has 2 O at 1.37 to 1.44 Å. At a charge of +2, one O atom nearby moves 2.1 Å, into the empty site, and then has 2 O at 1.40 to 1.45 Å, while one other O atom moves 1.3 Å, and 4 atoms have between them formed 3 O–O bonds of 1.40 to 1.52 Å. At a charge of +4, one O atom nearby moves 1.8 Å, and then has 2 O at 1.47 to 1.50 Å, while one other O atom moves 1.7 Å, and 6 atoms have between them formed 4 O–O bonds of 1.44 to 1.53 Å. At a charge of −3 the defect has the trapped hole. 80% of its orbital is on one O, with 11% on another O nearby. The first O's 2 bonds to Mg, of 1.92 to 1.99 Å, lengthen by 0.08 Å, and its bond to Sn, of 1.97 Å, lengthens by 0.11 Å.", "Formation energy, not settled: 7.74 eV with the Fermi level in mid-gap (3.64 eV at the valence-band top and 2.40 eV at the conduction-band bottom), under the conditions of growth that favour the defect most, with a chemical potential, counted from the element at 0 K, of −3.41 eV for Sn, in equilibrium with O₂ gas at 1000 K and 1 bar and solid SnO₂ from the Materials Project. Under the conditions that favour it least, it costs 3.41 eV more. These energies put the crystal 6 meV per atom above its competing phases of other formulas, which is within the functional's error, so it is taken as level with them, which narrows the chemical potentials' range or fixes them.", "At a charge of +1 the defect can capture an electron from the conduction-band bottom, which frees 2.14 eV. Its luminescence isn't settled, since its levels aren't, so these numbers are only for information. The atoms then move, by 2.6 amu^½ Å in mass-weighted distance, and give 1.06 eV to phonons, so the emission peaks at 1.08 eV. Of that relaxation, 0.35 eV is the correction for the cell's size, mostly for the ions' polarisation beyond it. The motion and its forces are only those within the cell. By the forces that set off that motion, the phonons' mean energy is 64 meV, and so the Huang–Rhys factor is 17. That makes the band 0.61 eV wide at half its height in the cold, and 0.67 eV at 300 K. The two states' parabolas cross 0.27 eV up, which is the classical barrier to capture without light. Any error in HSE06's gap passes into these energies.", "At a charge of 0 at least one starting structure didn't settle, or rearranged the whole cell, and is left out. At a charge of −2 or above, the vacancy's holes can bond the anions around it in many ways. So further starting structures brought those anions together, or moved one towards the empty site. The most promising new structures, if any, were also relaxed in r²SCAN, and count where it finds them clearly lower. A still lower one isn't ruled out.", "These further numbers aren't settled. States at a charge of +3, −1 and −2 aren't counted, since this method can't put a further, loosely held hole on the same footing as the trapped first one. If they are counted, then by r²SCAN's own states, at +4, +3, +2, +1, 0, −1, −2, −3 and −4, without the trapped one, (+4/+3) lies 0.02 eV above the valence-band top, (+3/+2) lies 0.89 eV above the valence-band top, (0/−1) lies 1.70 eV below the conduction-band bottom, (−1/−2) lies 1.63 eV below the conduction-band bottom and (−2/−3) lies 1.23 eV below the conduction-band bottom."]}, "run_times": {"this_property": ["Our DFT code, r²SCAN single point (10 atoms, 108 k-points): 7 s on 4 vCPUs (AMD EPYC).", "Our DFT code, HSE06 single point with band energies (10 atoms, 4×4×4 k-mesh, bands at 2 k-points): 19 s on 16 vCPUs (AMD EPYC).", "Our DFT code, r²SCAN single point with band energies (10 atoms, 196 k-points, bands at 4 k-points): 9 s on 4 vCPUs (AMD EPYC).", "Our DFT code, r²SCAN DFPT Γ-point phonons, permittivity and Born charges with their ground state (10 atoms, 108 k-points, further k-points of its own for the field's response): 22 s on 16 vCPUs (AMD EPYC).", "pydefect, finite-size charge corrections, 82 runs: 2 to 4 s each on 4 vCPUs, summing to 3.7 min.", "Its runs, timed or not, include those on the perfect crystal, and any on an element, but not those behind its hull of competing phases."]}}